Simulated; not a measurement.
{"formula": "Tl5Br2F3", "space_group": "C2/m", "property": "refractive index and optical absorption", "method": {"name": "r²SCAN+rVV10 by independent particles, moved to HSE06's gap, without excitons, local fields, phonons or spin–orbit coupling", "program": "dft", "known_error": "In our tests on 54 crystals with direct gaps over 1.2 eV, it missed the refractive index measured below the gap by 3% on average, while Abbe numbers were about a quarter too high, and absorption near the edge was often only half the measured."}, "notes": ["If p, d or f levels of Tl form a band edge, spin–orbit coupling mixes them, which can brighten a weak or forbidden transition, though not one that parity forbids, and can shrink the spread between polarisations.", "The onsets share the error of HSE06's gap. In our tests on ten halides of Tl or Pb, HSE06 without spin–orbit coupling missed the measured gap by 0.3 eV on average, either way.", "In our tests on five halides of Tl or Pb, HSE06's gap with the coupling was 0.4 to 1.0 eV narrower than the measured one.", "Coordinates of k are in the reciprocal axes of the conventional cell.", "The remaining notes are on the crystal's structure and ground state.", "Without spin–orbit coupling, the gap in r²SCAN+rVV10 of a halide of Tl or Pb is typically about 10% too narrow.", "With spin–orbit coupling a gap in r²SCAN+rVV10 is usually too narrow, so it needn't be nearer the real one than the gap without."], "caution": "Some of these results are doubtful; see the notes after them.", "values": {"refractive_index_at_long_wavelengths": 2.22, "electronic_permittivity": 4.94, "refractive_index_at_589_nm": 2.35, "refractive_index_at_589_nm_by_polarisation": {"at 22° from a": 2.33, "at 31° from c": 2.35, "along b": 2.38}, "birefringence_at_long_wavelengths": 0.042, "birefringence_at_589_nm": 0.048, "abbe_number": 12, "onset_of_direct_absorption_at_1_per_μm_eV": 3.47, "onset_above_band_gap_eV": 0.38, "onset_of_direct_absorption_at_10_per_μm_eV": 3.58, "direct_absorption_at_589_nm_per_μm": 0, "efficiency_of_an_ideal_solar_cell_0.5_μm_thick_by_direct_absorption_percent": 1.5}, "structure": {"cell": {"a": 12.03, "b": 4.873, "c": 8.869, "beta": 99.48}, "sites": [["Tl", "2a", 0, 0, 0], ["Tl", "4i", 0.1368, 0, 0.4446], ["Tl", "4i", 0.381, 0, 0.239], ["Br", "4i", 0.3496, 0, 0.8217], ["F", "2d", 0, 0.5, 0.5], ["F", "4i", 0.0478, 0, 0.7016]], "relaxed_in": "r²SCAN+rVV10", "starting_structure": "a calculated one from the Alexandria database"}, "ground_state": {"method": "r²SCAN+rVV10", "program": "dft", "energy_above_hull_meV_per_atom": 42, "magnetic_order": "none"}, "notes_on_the_results": {"notes": ["Every transition is moved up by 0.46 eV, which makes the least direct gap 3.17 eV, as in HSE06. The band gap in HSE06 is 3.08 eV, and without phonons nothing is absorbed between the two.", "The transition across r²SCAN+rVV10's least direct gap, at a point near k = (0, 0.49, 0.5), is weak: its Kane energy 2|p|²/m is 0.01 eV, as a mean over polarisations. The first transition at that point whose mean Kane energy is 1 eV or more lies 0.41 eV higher.", "Some polarisation reaches 1 per μm at 3.41 eV, and at 3.52 eV all of them do, a spread of 0.11 eV. The first polarisation lies along b and the last perpendicular to the ab plane, 90° apart.", "Up to 10 eV, the mean ε₂, smoothed by 0.1 eV, has a peak of 7.2 at 5.1 eV.", "Sunlight (AM1.5G) offers 1.4 mA/cm² above the band gap of 3.08 eV, of which a film 500 nm thick on a mirror, with no reflection at its front, absorbs 0.6 by direct transitions. With only the radiative loss of a perfect absorber with that gap, a film's efficiency would be 1.5%.", "Spin–orbit coupling, which is left out, narrows the least direct gap by 0.19 eV, and may move the onsets by as much.", "The remaining notes are on the crystal's structure and ground state.", "The crystal's relaxation moved far from the starting structure."]}, "run_times": {"this_property": ["HSE06 single point with band energies (10 atoms, 50 k-points, bands at 7 k-points): 14 s on 16 vCPUs (AMD EPYC).", "r²SCAN+rVV10 single point with independent-particle optics (10 atoms, 72 k-points, 36-point k-mesh for the optics, 97 bands, k·p interpolation between the k-points): 62 s on 4 vCPUs (Intel Xeon).", "r²SCAN+rVV10 single point with independent-particle optics (10 atoms, 72 k-points, 1 k-point for the optics, 21 empty bands): 38 s on 4 vCPUs (Intel Xeon).", "Together these used 10 vCPU-minutes."]}}